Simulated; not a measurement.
{"formula": "LiAl2(OH)6Cl", "space_group": "P6_3/mcm", "property": "electric field gradients and quadrupole couplings", "method": {"name": "r²SCAN+rVV10", "program": "dft", "known_error": "In our tests on 74 crystals, 83 quadrupole couplings of various elements lay typically 10% from the measured ones, and within 25% four times in five, though small ones can be far off."}, "notes": ["The gradients are for atoms at rest. Vzz is the tensor's principal value of largest size. A coupling is the size of eQVzz/h, for the isotope's tabulated quadrupole moment Q (Stone, IAEA, INDC(NDS)-0833, 2021).", "Our tests had no ²H. Where water or a CH₃, NH₃ or NH₄ group turns, a measured coupling is an average, and can be far smaller.", "The remaining notes are on the crystal's structure and ground state.", "The gap in r²SCAN+rVV10 is typically 20 to 30% too narrow, by our tests."], "structure": {"cell": {"a": 5.077, "c": 14.2}, "sites": [["Li", "2b", 0, 0, 0], ["Al", "4d", "1/3", "2/3", 0], ["O", "12k", 0.3656, 0, 0.0684], ["H", "12k", 0.3119, 0, 0.1338], ["Cl", "2a", 0, 0, 0.25]], "relaxed_in": "r²SCAN+rVV10", "starting_structure": "a calculated one from the Materials Project"}, "values": {"sites": {"Li": {"Vzz_1e21_V_per_m2": 0.071, "asymmetry": 0.0, "isotope": "7Li", "quadrupole_coupling_size_MHz": 0.068, "highest_NQR_line_MHz": 0.034}, "Al": {"Vzz_1e21_V_per_m2": 0.138, "asymmetry": 0.0, "isotope": "27Al", "quadrupole_coupling_size_MHz": 0.489, "highest_NQR_line_MHz": 0.147}, "O": {"Vzz_1e21_V_per_m2": 11.9, "asymmetry": 0.48, "isotope": "17O", "quadrupole_coupling_size_MHz": 7.38, "highest_NQR_line_MHz": 2.13}, "H": {"Vzz_1e21_V_per_m2": 4.02, "asymmetry": 0.05, "isotope": "2H", "quadrupole_coupling_size_MHz": 0.278, "highest_NQR_line_MHz": 0.212}, "Cl": {"Vzz_1e21_V_per_m2": -0.61, "asymmetry": 0.0, "Vzz_axis": "along c", "isotope": "35Cl", "quadrupole_coupling_size_MHz": 1.2, "highest_NQR_line_MHz": 0.601}}}, "ground_state": {"method": "r²SCAN+rVV10", "program": "dft", "energy_above_hull_meV_per_atom": 0, "magnetic_order": "none"}, "notes_on_the_results": {"notes": ["By Löwdin's projections, Cl's p orbital along the axis of Vzz holds 1.85 electrons, and the two across it 1.90 each on average. These counts move charge from anions to cations, so they compare only between sites with like neighbours, and to about 0.03 electron. In our tests an imbalance of under 0.2 electron followed the gradient poorly."]}, "run_times": {"this_property": ["r²SCAN+rVV10 single point with electric field gradients (32 atoms, 192 k-points): 5 s on 16 vCPUs (AMD EPYC).", "r²SCAN+rVV10 single point (32 atoms, 192 k-points): 7 s on 16 vCPUs (AMD EPYC).", "Together these used 3.2 vCPU-minutes."]}}